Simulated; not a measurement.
{"material": "amorphous SiO₂/largely crystalline HfO₂ with an oxide layer of 75% Lu and 25% V", "family": "dipole layers between amorphous silica and largely crystalline hafnia", "design": {"dopant": "Lu", "codopant": "V", "share": 25}, "added_cations_1e14_per_cm2": {"Lu": 5.44, "V": 1.81}, "method": "Learned potentials made this structure. NEP89 quenched the two films, and PET-MAD relaxed them, and then, with every mass set to 25 u, melted the middle of the stack at 5000 K, held it at 3200 K for 4.5 ps, cooled it to 1400 K in 9 ps and then to 100 K, and relaxed it. r²SCAN at 500 eV (PAW, Γ point, dipole correction) then relaxed it for up to 12 steps, towards 0.12 eV/Å. Atoms tagged 0 stayed where the potentials put them, and those tagged 2 moved as one body. The undoped stacks' and crystalline oxides' values were calculated beforehand in the DFT code, with the same PAW files. A threshold shift is the vacuum step of a blank, which is the same stack with a layer of HfO₂, less this stack's.", "check_against_measurements": "This method missed its check: for six elements, differences between mean shifts were 0.32 V off, where 0.25 was allowed and predicting no change gives 0.44. That supports a large change's direction, and not its size. The other quantities are unchecked. No measured shift was compared for Lu. No measured shift was compared for V.", "limits": "There is no silicon channel, gate metal or fixed charge, and the layer was put at the interface by hand. The potentials have no explicit long-range electrostatics. PET-MAD's energies favour large dipoles more than r²SCAN's do, so it probably exaggerates differences between layers. The slab's free faces can set its gap. The melt's height is fixed by an assumed volume for each oxide, which the added thickness mostly repeats.", "note": "This is one small glass. Its step scatters from glass to glass by 0.6 to 1.2 V, depending on the layer, so only the mean of many is a prediction. A state's shares are as the DFT code divides it among the atoms, and another division would give other shares.", "zero_of_the_shifts": "The blank only adds HfO₂ to HfO₂, which should shift nothing, yet its vacuum step lies 0.26 ± 0.05 V from that of the stack with no layer, for an unknown cause. So the zero of these shifts is unsure by about that much, and those from the blank were mostly more negative than the measured ones. This layer's mean shift is negative from the blank and positive from the stack with no layer, so the calculation doesn't show which way it moves a threshold.", "threshold_shift_of_all_cells_V": {"mean": -0.107, "standard_error": 0.081, "cells": 127, "mean_from_the_stack_with_no_layer": 0.166}, "r2SCAN": {"vacuum_step_hafnia_less_silica_eV": -2.445, "slab_gap_eV": 3.337, "highest_filled_state_shares": {"Si": 0.02, "O": 0.91, "Hf": 0.0, "Lu": 0.07, "V": 0.0}, "lowest_empty_state_shares": {"Si": 0.01, "O": 0.29, "Hf": 0.01, "Lu": 0.03, "V": 0.67}, "threshold_shift_V": 0.14, "largest_force_left_eV_per_angstrom": 0.088, "dopants": {"Lu": {"effective_coordination_number": 5.18, "oxygen_bond_angstrom": 2.203, "share_of_its_oxygens_on_Si": 0.59, "share_of_its_oxygens_on_Hf": 0.41}, "V": {"effective_coordination_number": 3.6, "oxygen_bond_angstrom": 1.69, "share_of_its_oxygens_on_Si": 0.38, "share_of_its_oxygens_on_Hf": 0.12}}, "Si_O_Si_bridges": 38, "oxygens_on_one_Si": 20, "O_O_bonds": 0}, "structure_from_the_learned_potentials": {"cell_angstrom": [10.5, 10.5, 29.0], "elements": "Si O Si Si Si O O Si O O Si O O O O O Si O Si O O O O Si O Si Si O O O O Si O O O Si Si Si O O O Si Si Si Si O Si O O O O O O Si O O Si O O O O O O O O O Si O O Si O O Hf Hf O O O O Hf O Hf O O O O O O O Hf O O O O Hf Hf O O O Hf Hf O O Hf Hf O O O Hf O O O O O O O Hf Hf O Hf O O O O O O O O Hf O Hf O Hf Hf O O Hf O Hf O Hf O Hf Hf O O O Lu O O O O O O O Lu Lu V O O O Lu Lu Lu O O V", "tags": "0001010000011000011101010110001101000011101101101010110000110100111010112122212111221112112122221221222122112211222122111122111212112112212211111111111111111111111111", "positions_angstrom": [[4.517, 4.554, 6.027], [3.075, 4.313, 6.721], [4.161, 9.939, 6.044], [5.705, 7.334, 10.577], [8.043, 7.101, 6.11], [4.389, 0.681, 10.039], [4.951, 3.144, 5.371], [3.866, 0.668, 8.525], [1.1, 3.578, 8.387], [8.564, 9.489, 8.476], [5.426, 1.963, 6.388], [6.994, 0.469, 9.916], [4.946, 6.098, 14.674], [9.339, 2.092, 8.116], [1.422, 2.11, 6.28], [8.844, 5.83, 5.514], [1.598, 0.598, 6.861], [6.111, 6.515, 11.896], [2.097, 0.254, 13.128], [7.005, 8.317, 10.343], [9.036, 8.365, 6.172], [8.036, 6.4, 15.616], [6.899, 2.22, 6.953], [8.559, 5.023, 16.314], [2.257, 0.732, 8.339], [3.108, 8.358, 11.698], [7.914, 9.668, 9.953], [7.51, 6.721, 7.608], [4.508, 1.939, 7.742], [8.569, 0.456, 6.219], [9.945, 4.346, 15.96], [3.316, 9.2, 15.521], [5.689, 4.797, 7.134], [1.691, 7.945, 11.069], [2.621, 10.382, 5.825], [6.006, 6.187, 7.906], [9.541, 4.578, 6.229], [8.461, 1.982, 6.734], [3.038, 9.9, 12.111], [4.325, 8.131, 10.644], [8.884, 9.691, 11.304], [9.264, 9.726, 7.009], [3.674, 5.977, 13.692], [1.732, 6.454, 15.872], [1.624, 3.633, 6.834], [2.467, 1.795, 13.207], [9.658, 9.77, 12.766], [5.227, 0.574, 5.573], [3.373, 7.402, 12.986], [0.638, 4.596, 5.97], [7.289, 3.936, 16.389], [5.017, 7.252, 7.186], [0.546, 0.044, 12.652], [5.772, 1.125, 10.828], [9.304, 4.631, 7.863], [4.519, 5.859, 5.036], [5.155, 7.275, 5.559], [0.322, 10.137, 7.053], [5.69, 6.138, 9.473], [8.363, 4.976, 12.113], [6.736, 7.377, 5.175], [0.248, 7.006, 15.658], [4.384, 8.617, 5.138], [4.37, 9.854, 7.684], [9.828, 8.188, 13.26], [9.65, 3.524, 10.297], [9.758, 4.189, 11.779], [8.979, 3.137, 5.712], [5.893, 0.457, 12.294], [10.008, 3.449, 8.748], [3.813, 4.741, 12.654], [8.74, 10.253, 14.026], [3.712, 2.913, 22.443], [0.037, 9.173, 18.469], [8.956, 1.502, 21.958], [3.714, 1.541, 23.918], [1.965, 4.031, 22.141], [3.828, 7.926, 20.29], [0.214, 2.916, 22.439], [8.62, 10.252, 19.025], [5.271, 1.471, 19.849], [7.406, 8.924, 16.351], [5.461, 1.502, 21.957], [3.71, 6.801, 23.889], [7.2, 2.382, 20.25], [3.454, 0.324, 19.717], [10.254, 9.501, 16.556], [1.967, 9.288, 22.129], [5.444, 6.448, 19.724], [5.67, 5.216, 18.148], [7.213, 4.361, 23.962], [0.518, 0.412, 19.359], [3.709, 4.359, 23.964], [0.216, 8.171, 22.41], [5.461, 5.509, 23.527], [8.961, 4.028, 22.147], [2.82, 7.676, 15.842], [3.719, 9.597, 23.948], [8.966, 0.246, 23.535], [9.26, 8.352, 15.321], [5.461, 4.029, 22.152], [0.215, 4.361, 23.956], [7.216, 8.168, 22.414], [1.938, 6.702, 19.802], [0.212, 6.801, 23.881], [5.458, 6.756, 21.935], [3.74, 2.775, 20.341], [8.976, 6.466, 19.791], [5.47, 9.286, 22.132], [1.965, 6.761, 21.931], [6.126, 1.342, 15.571], [5.901, 2.72, 10.84], [7.21, 1.543, 23.919], [0.217, 9.598, 23.948], [0.215, 1.542, 23.909], [9.173, 1.49, 19.824], [3.717, 8.168, 22.411], [7.21, 6.801, 23.89], [6.166, 7.459, 15.414], [1.938, 8.284, 18.514], [4.876, 9.03, 14.987], [0.303, 5.504, 19.555], [8.957, 6.757, 21.932], [7.219, 9.598, 23.953], [7.258, 5.251, 20.12], [7.157, 8.11, 13.877], [8.95, 2.728, 18.336], [1.964, 5.509, 23.52], [0.099, 7.948, 20.306], [7.21, 2.915, 22.445], [0.24, 2.75, 20.356], [7.233, 8.956, 18.383], [8.962, 5.509, 23.522], [8.994, 7.79, 18.268], [7.158, 7.838, 20.16], [5.468, 0.247, 23.536], [1.969, 1.504, 21.956], [7.151, 3.843, 18.619], [8.965, 9.286, 22.13], [1.968, 0.247, 23.534], [3.421, 9.997, 16.907], [1.986, 1.755, 19.81], [3.887, 9.207, 18.633], [8.653, 5.269, 17.971], [2.31, 9.974, 14.546], [2.01, 2.851, 18.16], [3.782, 4.121, 17.867], [6.321, 3.382, 13.874], [4.42, 3.521, 15.852], [1.964, 5.514, 17.194], [9.547, 7.075, 10.41], [2.278, 5.527, 14.546], [5.486, 2.647, 18.28], [5.413, 7.823, 18.052], [8.236, 7.129, 12.099], [6.002, 4.326, 12.056], [5.968, 3.006, 15.454], [5.776, 10.25, 18.94], [10.301, 3.198, 12.888], [0.629, 5.197, 11.671], [0.244, 4.055, 17.921], [1.786, 3.717, 13.191], [6.551, 10.341, 14.11], [3.544, 5.518, 19.584], [1.158, 6.224, 9.023], [0.667, 6.623, 10.473]]}, "structure_after_r2SCAN": {"cell_angstrom": [10.5, 10.5, 29.0], "elements": "Si O Si Si Si O O Si O O Si O O O O O Si O Si O O O O Si O Si Si O O O O Si O O O Si Si Si O O O Si Si Si Si O Si O O O O O O Si O O Si O O O O O O O O O Si O O Si O O Hf Hf O O O O Hf O Hf O O O O O O O Hf O O O O Hf Hf O O O Hf Hf O O Hf Hf O O O Hf O O O O O O O Hf Hf O Hf O O O O O O O O Hf O Hf O Hf Hf O O Hf O Hf O Hf O Hf Hf O O O Lu O O O O O O O Lu Lu V O O O Lu Lu Lu O O V", "tags": "0001010000011000011101010110001101000011101101101010110000110100111010112122212111221112112122221221222122112211222122111122111212112112212211111111111111111111111111", "positions_angstrom": [[4.517, 4.554, 6.027], [3.075, 4.313, 6.721], [4.161, 9.939, 6.044], [5.712, 7.416, 10.536], [8.043, 7.101, 6.11], [4.395, 0.731, 10.03], [4.951, 3.144, 5.371], [3.866, 0.668, 8.525], [1.1, 3.578, 8.387], [8.564, 9.489, 8.476], [5.426, 1.963, 6.388], [6.986, 0.549, 9.829], [4.996, 6.297, 14.617], [9.339, 2.092, 8.116], [1.422, 2.11, 6.28], [8.844, 5.83, 5.514], [1.598, 0.598, 6.861], [6.116, 6.656, 11.889], [2.128, 0.41, 12.952], [7.006, 8.397, 10.31], [9.036, 8.365, 6.172], [8.097, 6.653, 15.476], [6.899, 2.22, 6.953], [8.616, 5.283, 16.18], [2.257, 0.732, 8.339], [3.127, 8.468, 11.589], [7.897, 9.749, 9.914], [7.51, 6.721, 7.608], [4.508, 1.939, 7.742], [8.569, 0.456, 6.219], [10.007, 4.611, 15.84], [3.371, 9.449, 15.38], [5.689, 4.797, 7.134], [1.72, 7.999, 10.981], [2.621, 10.382, 5.825], [6.006, 6.187, 7.906], [9.541, 4.578, 6.229], [8.461, 1.982, 6.734], [3.047, 10.018, 11.958], [4.332, 8.21, 10.53], [8.876, 9.795, 11.246], [9.264, 9.726, 7.009], [3.74, 6.155, 13.616], [1.804, 6.713, 15.766], [1.624, 3.633, 6.834], [2.502, 1.955, 12.996], [9.701, 9.922, 12.664], [5.227, 0.574, 5.573], [3.437, 7.573, 12.905], [0.638, 4.596, 5.97], [7.34, 4.204, 16.26], [5.017, 7.252, 7.186], [0.58, 0.195, 12.477], [5.787, 1.216, 10.76], [9.304, 4.631, 7.863], [4.519, 5.859, 5.036], [5.155, 7.275, 5.559], [0.322, 10.137, 7.053], [5.714, 6.163, 9.486], [8.382, 5.1, 12.03], [6.736, 7.377, 5.175], [0.321, 7.274, 15.599], [4.384, 8.617, 5.138], [4.37, 9.854, 7.684], [9.871, 8.357, 13.194], [9.644, 3.521, 10.299], [9.768, 4.282, 11.734], [8.979, 3.137, 5.712], [5.947, 0.581, 12.231], [10.008, 3.449, 8.748], [3.864, 4.905, 12.594], [8.829, 10.458, 13.932], [3.769, 3.225, 22.289], [0.092, 9.489, 18.325], [9.012, 1.814, 21.803], [3.771, 1.852, 23.763], [2.021, 4.343, 21.986], [3.882, 8.248, 20.141], [0.27, 3.228, 22.284], [8.678, 10.56, 18.876], [5.326, 1.778, 19.695], [7.458, 9.19, 16.209], [5.517, 1.814, 21.803], [3.766, 7.112, 23.734], [7.256, 2.7, 20.111], [3.508, 0.643, 19.547], [10.319, 9.808, 16.427], [2.024, 9.599, 21.975], [5.499, 6.765, 19.571], [5.725, 5.528, 18.003], [7.269, 4.673, 23.807], [0.566, 0.736, 19.197], [3.766, 4.67, 23.809], [0.272, 8.482, 22.255], [5.517, 5.821, 23.372], [9.018, 4.34, 21.992], [2.895, 7.928, 15.745], [3.775, 9.908, 23.793], [9.022, 0.558, 23.38], [9.327, 8.604, 15.244], [5.517, 4.34, 21.997], [0.271, 4.673, 23.802], [7.272, 8.479, 22.259], [1.994, 7.012, 19.645], [0.268, 7.112, 23.727], [5.515, 7.068, 21.781], [3.796, 3.094, 20.181], [9.028, 6.785, 19.633], [5.526, 9.597, 21.978], [2.021, 7.072, 21.776], [6.222, 1.573, 15.552], [5.915, 2.81, 10.751], [7.266, 1.854, 23.764], [0.273, 9.91, 23.793], [0.271, 1.854, 23.754], [9.232, 1.797, 19.672], [3.773, 8.48, 22.256], [7.266, 7.113, 23.735], [6.207, 7.693, 15.298], [1.993, 8.599, 18.376], [4.929, 9.27, 14.865], [0.355, 5.824, 19.42], [9.013, 7.069, 21.777], [7.276, 9.909, 23.798], [7.314, 5.569, 19.983], [7.182, 8.349, 13.762], [9.0, 3.035, 18.198], [2.021, 5.821, 23.365], [0.15, 8.264, 20.157], [7.266, 3.226, 22.29], [0.297, 3.07, 20.198], [7.286, 9.278, 18.234], [9.019, 5.82, 23.368], [9.046, 8.097, 18.106], [7.221, 8.16, 20.011], [5.524, 0.558, 23.382], [2.025, 1.816, 21.801], [7.208, 4.152, 18.491], [9.021, 9.598, 21.976], [2.025, 0.558, 23.379], [3.477, 10.287, 16.746], [2.04, 2.058, 19.66], [3.948, 9.52, 18.476], [8.706, 5.571, 17.831], [2.343, 10.179, 14.395], [2.07, 3.135, 18.01], [3.835, 4.403, 17.748], [6.36, 3.54, 13.769], [4.46, 3.738, 15.743], [2.034, 5.789, 17.097], [9.555, 7.181, 10.356], [2.327, 5.756, 14.461], [5.558, 2.949, 18.137], [5.472, 8.13, 17.908], [8.25, 7.278, 12.056], [6.023, 4.453, 11.925], [6.02, 3.226, 15.37], [5.83, 10.557, 18.809], [10.322, 3.358, 12.899], [0.638, 5.273, 11.545], [0.31, 4.344, 17.808], [1.83, 3.883, 13.095], [6.643, 10.568, 14.063], [3.605, 5.838, 19.452], [1.124, 6.302, 8.906], [0.669, 6.717, 10.362]]}, "run_times": ["melt and quench of 2 cells with the learned potential PET-MAD, 64 runs (166 atoms): 2,154 to 5,784 s each on 4 vCPUs (AMD EPYC, Intel Xeon).", "r²SCAN relaxation, 128 runs (166 atoms): 105 to 1,331 s each on 16 vCPUs (AMD EPYC, Intel Xeon).", "HSE06 single point, 4 runs (166 atoms): 448 to 877 s each on 16 vCPUs (AMD EPYC, Intel Xeon)."]}